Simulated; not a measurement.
{"material": "amorphous Sn₆₀Al₂₆In₁₄ oxide", "family": "amorphous oxide semiconductors", "design": {"base": "Sn", "second": "In", "second_percent": 14, "third": "Al", "third_percent": 26, "fourth": null, "fourth_percent": 0}, "nominal_atomic_percent": {"Al": 9.29, "In": 5.0, "O": 64.29, "Sn": 21.43}, "method": "One cell of this glass, which learned potentials quenched from the melt and DFT then relaxed. One cell's values scatter about the glass's. Springs kept the hot anions from pairing. So fast a quench leaves more disorder than a real glass has, and the composition may really crystallise or unmix. VASP then calculated the cells in r²SCAN+rVV10 at one k-point, without spin. A cell counts as relaxed if no force is over 0.15 eV/Å. A learned potential proposes how the ions follow a strain or a field, and directions in which it slides are pinned. That can leave one cell's modulus a fifth too high. The moduli are Voigt's averages, an upper bound. Neighbours are counted within 1.32 times the cation's usual distance to its three nearest anions, and their means are over the cations. The mean bond length averages each kind of bond's median. The formation energy is from the elements' crystals and molecules, whose runs had their own cutoff and k-meshes, with no correction. The electrons' responses are plain r²SCAN's. ε∞ is from our DFT code, by perturbation theory on a 3×3×3 mesh, with the cells as VASP had relaxed them. The ions' part of κ is VASP's, with Born charges from a finite field at one k-point. The spectrum is VASP's, of independent electrons on a 3×3×3 mesh, with the empty bands raised by HSE06's shift. Tauc's line is fitted where α is 30,000 to 200,000 per cm, and no gap is given where it ends well below the cells' lowest transitions. The index is at 633 nm, from our DFT code's ε∞, with that spectrum's dispersion.", "check_against_measurements": {"summary": "Against measurements on dense films and bulk glasses of oxides and oxynitrides, this method's mean error, and its root-mean-square error in a change, were: density 1% low and 5% (45 cases); Young's modulus 18% low and 21% (29 cases); index 1% high and 3% (34 cases); dielectric constant κ 3% low and 37% (76 cases); Tauc gap 13% low and 23% (31 cases, and 1 with no value). Over amorphous materials of all sorts, they were 1% high and 2% for 50 bond lengths, and 1% high and 13% for 53 coordination numbers. No formation energy or thermal conductivity was compared. Those cases had ε∞ from VASP's finite field at one k-point, so the index and κ with our DFT code's ε∞ haven't been compared with measurements.", "properties": {"density": {"bar": "met", "least_change_taken_as_resolved": "12%"}, "Young's modulus": {"bar": "missed, with an error in a change of 21% (23% among films), against a bar of 11% and 64% for predicting no change", "least_change_taken_as_resolved": "26%"}, "refractive index": {"bar": "missed, with an error in a change of 4.1% among films, against a bar of 3.5% and 19% for predicting no change", "least_change_taken_as_resolved": "7%"}, "dielectric constant κ": {"bar": "missed, with an error in a change of 37% (45% among films), against a bar of 15% and 90% for predicting no change", "least_change_taken_as_resolved": "57%"}, "mean bond length": {"bar": "missed, with an error in a change of 2.7% among films, against a bar of 2% and 22% for predicting no change", "least_change_taken_as_resolved": "4%"}, "mean coordination number": {"bar": "missed, with an error in a change of 13% (15% among films), against a bar of 10% and 69% for predicting no change", "least_change_taken_as_resolved": "17%"}}}, "atoms_in_the_cell": {"Al": 9, "In": 5, "O": 63, "Sn": 21}, "density_g_per_cm3": 5.895, "youngs_modulus_gpa": 124.273, "mean_coordination": 5.543, "mean_bond_length_angstrom": 2.032, "formation_energy_ev_per_atom": -2.065, "static_dielectric_constant": 12.971, "refractive_index": 2.03, "bulk_modulus_gpa": 117.098, "shear_modulus_gpa": 46.962, "electronic_dielectric_constant": 3.951, "hse06_gap_between_levels_at_gamma_ev": 2.433, "failures": [], "structure_from_the_learned_potential": {"cubic_cell_side_angstrom": 10.697, "positions_angstrom": {"Al": [[6.778, 4.34, 4.56], [7.366, 8.495, 2.153], [1.876, 2.128, 0.899], [5.984, 0.886, 1.574], [10.031, 9.685, 8.419], [6.529, 5.381, 1.434], [9.328, 3.946, 0.511], [4.2, 9.118, 9.219], [5.49, 3.997, 6.895]], "In": [[8.86, 7.304, 10.51], [7.946, 2.111, 6.478], [4.519, 1.413, 5.424], [1.283, 4.98, 0.619], [9.244, 4.769, 8.069]], "O": [[5.187, 3.045, 10.042], [1.985, 2.171, 7.283], [2.744, 8.59, 8.374], [8.45, 3.632, 4.716], [9.899, 0.394, 9.723], [6.381, 5.005, 3.091], [3.092, 5.824, 3.86], [4.641, 0.154, 3.614], [0.444, 4.035, 8.481], [3.017, 3.721, 9.05], [6.672, 9.933, 1.417], [9.38, 0.647, 2.075], [2.241, 8.008, 5.194], [9.202, 3.821, 2.314], [1.077, 3.944, 5.308], [4.987, 7.554, 5.947], [6.778, 8.767, 3.829], [7.259, 3.772, 7.773], [2.862, 3.519, 1.48], [1.94, 6.149, 7.098], [1.098, 10.678, 5.124], [7.226, 1.327, 0.268], [7.491, 4.298, 0.348], [6.062, 2.919, 5.409], [2.482, 6.028, 9.868], [4.739, 2.346, 7.366], [4.848, 0.015, 8.966], [9.993, 2.177, 6.978], [1.485, 6.973, 1.31], [6.404, 5.337, 5.956], [8.123, 6.45, 8.604], [2.82, 2.213, 4.48], [3.34, 9.02, 0.134], [8.654, 10.083, 7.193], [0.039, 6.652, 3.986], [1.733, 0.87, 2.096], [0.393, 3.005, 0.398], [5.708, 8.342, 8.507], [0.925, 4.593, 2.745], [0.111, 8.444, 7.081], [9.656, 5.505, 6.074], [8.105, 9.249, 9.543], [9.683, 9.149, 4.361], [8.192, 0.913, 4.797], [7.957, 7.77, 6.084], [2.122, 1.402, 9.969], [6.18, 10.174, 6.123], [3.812, 8.425, 3.027], [1.395, 9.235, 2.565], [6.596, 2.017, 2.741], [3.636, 10.217, 6.082], [9.125, 3.071, 9.585], [9.989, 5.526, 0.029], [10.635, 8.388, 9.698], [4.948, 5.73, 0.782], [7.309, 6.962, 1.296], [5.189, 5.458, 8.151], [0.778, 10.689, 7.915], [10.519, 1.93, 3.914], [9.028, 8.788, 1.43], [3.804, 4.44, 6.119], [4.312, 0.853, 1.006], [7.183, 1.299, 8.251]], "Sn": [[4.282, 4.996, 9.88], [3.288, 10.171, 2.014], [2.057, 4.211, 7.325], [1.854, 9.483, 6.679], [8.487, 2.131, 3.179], [3.394, 6.402, 5.818], [0.264, 1.937, 8.891], [2.608, 3.887, 3.5], [7.125, 2.811, 9.628], [6.793, 10.081, 8.172], [10.178, 4.637, 4.143], [0.181, 10.636, 3.275], [6.569, 6.814, 7.316], [0.853, 1.892, 5.644], [9.943, 7.438, 5.663], [8.543, 10.485, 0.421], [7.967, 9.692, 5.26], [3.879, 1.806, 9.069], [4.865, 9.155, 4.69], [1.783, 7.884, 10.16], [1.892, 7.406, 3.206]]}}, "structure_relaxed_by_dft": {"cubic_cell_side_angstrom": 10.675, "positions_angstrom": {"Al": [[6.747, 4.328, 4.554], [7.349, 8.473, 2.157], [1.855, 2.125, 0.898], [5.963, 0.882, 1.573], [10.01, 9.651, 8.393], [6.503, 5.363, 1.446], [9.304, 3.934, 0.513], [4.19, 9.09, 9.197], [5.482, 3.992, 6.902]], "In": [[8.833, 7.285, 10.499], [7.936, 2.108, 6.466], [4.522, 1.41, 5.431], [1.276, 4.965, 0.573], [9.23, 4.769, 8.07]], "O": [[5.175, 3.039, 10.054], [1.992, 2.164, 7.275], [2.738, 8.572, 8.339], [8.423, 3.632, 4.702], [9.876, 0.376, 9.699], [6.263, 4.925, 3.077], [3.101, 5.816, 3.844], [4.627, 0.162, 3.584], [0.446, 4.027, 8.49], [2.996, 3.708, 9.061], [6.638, 9.903, 1.424], [9.372, 0.661, 2.058], [2.2, 7.991, 5.167], [9.173, 3.834, 2.31], [1.081, 3.943, 5.314], [4.965, 7.547, 5.936], [6.769, 8.743, 3.829], [7.247, 3.77, 7.763], [2.897, 3.514, 1.416], [1.889, 6.147, 7.061], [1.118, 10.672, 5.096], [7.209, 1.322, 0.277], [7.467, 4.295, 0.348], [6.049, 2.909, 5.416], [2.485, 6.027, 9.803], [4.728, 2.347, 7.38], [4.836, 0.012, 8.946], [9.975, 2.171, 6.958], [1.489, 6.944, 1.285], [6.388, 5.329, 5.945], [8.098, 6.444, 8.602], [2.85, 2.236, 4.461], [3.322, 9.007, 0.13], [8.635, 10.058, 7.185], [0.033, 6.621, 3.952], [1.743, 0.891, 2.12], [0.375, 2.999, 0.42], [5.69, 8.317, 8.484], [0.955, 4.546, 2.725], [0.107, 8.43, 7.064], [9.643, 5.479, 6.07], [8.064, 9.222, 9.532], [9.684, 9.13, 4.352], [8.185, 0.901, 4.783], [7.952, 7.743, 6.07], [2.092, 1.388, 9.954], [6.174, 10.167, 6.107], [3.805, 8.403, 3.014], [1.381, 9.215, 2.531], [6.572, 2.007, 2.747], [3.637, 10.194, 6.062], [9.104, 3.047, 9.574], [9.962, 5.513, 10.674], [10.596, 8.369, 9.676], [4.952, 5.79, 0.759], [7.331, 6.916, 1.353], [5.192, 5.441, 8.16], [0.776, 10.666, 7.892], [10.496, 1.952, 3.905], [9.008, 8.781, 1.436], [3.803, 4.448, 6.142], [4.302, 0.852, 0.97], [7.175, 1.296, 8.241]], "Sn": [[4.275, 4.976, 9.879], [3.284, 10.157, 2.007], [2.049, 4.213, 7.325], [1.847, 9.469, 6.648], [8.462, 2.131, 3.171], [3.37, 6.397, 5.808], [0.254, 1.922, 8.866], [2.673, 3.881, 3.432], [7.103, 2.805, 9.611], [6.769, 10.064, 8.153], [10.185, 4.6, 4.131], [0.178, 10.616, 3.265], [6.555, 6.799, 7.303], [0.866, 1.905, 5.629], [9.944, 7.402, 5.647], [8.524, 10.466, 0.416], [7.968, 9.661, 5.255], [3.864, 1.799, 9.082], [4.863, 9.138, 4.667], [1.771, 7.867, 10.116], [1.886, 7.389, 3.179]]}}, "run_times": ["r²SCAN response to a field in our DFT code, 4 runs (98 atoms): 25 to 35 s each on one H100."]}